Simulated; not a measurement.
{"formula": "Fe2HBr8", "space_group": "C2/m", "property": "refractive index and optical absorption", "method": {"name": "r²SCAN+U+rVV10 by independent particles, moved to HSE06's gap, without excitons, local fields, phonons or spin–orbit coupling", "program": "dft", "known_error": "Our tests don't cover a spectrum that fails its checks."}, "notes": ["HSE06 can hold up moments and open a false gap in a compound that is really a metal, as many with one d electron or a mixed valence are.", "The remaining notes are on the crystal's structure and ground state.", "In our tests on five chlorides and bromides, the gap in r²SCAN with a U was up to 1.5 eV too narrow.", "r²SCAN+U+rVV10 can choose the wrong magnetic order, or give one to a crystal that really has none."], "caution": "Some of these results are doubtful; see the notes after them.", "values": {"refractive_index_at_589_nm": null, "onset_of_direct_absorption_at_1_per_μm_eV": null}, "structure": {"cell": {"a": 12.403, "b": 7.879, "c": 6.793, "beta": 99.07}, "sites": [["Fe", "4i", 0.19, 0, 0.7973], ["H", "2a", 0, 0, 0], ["Br", "4i", 0.1307, 0, 0.1242], ["Br", "4i", 0.3766, 0, 0.8389], ["Br", "8j", 0.1202, 0.2474, 0.6429]], "relaxed_in": "r²SCAN+U+rVV10 (U = 2.5 eV on Fe)", "starting_structure": "a calculated one from the Alexandria database"}, "ground_state": {"method": "r²SCAN+U+rVV10", "program": "dft", "energy_above_hull_meV_per_atom": 122, "magnetic_order": "antiferromagnetic"}, "notes_on_the_results": {"notes": ["The unshifted direct gap is under 0.15 eV. The dipoles grow as one over that gap, and a shift doesn't shrink them, so the absorption near the edge can be far too high. So none of the figures in these notes is given as a value.", "Optical spectrum by independent particles, in the DFT code with r²SCAN+U+rVV10, without excitons, local fields, phonons or spin–orbit coupling. Every transition is moved up by 0.23 eV, which makes the least direct gap 0.35 eV, as in HSE06. The band gap in HSE06 is 0.32 eV, and without phonons nothing is absorbed between the two.", "The transition across r²SCAN+U+rVV10's least direct gap is weak: its Kane energy 2|p|²/m is 0.05 eV, as a mean over polarisations. No transition at that point up to 3.0 eV higher has a mean Kane energy of 1 eV.", "Averaged over polarisations, absorption reaches 1 per μm (10⁴ cm⁻¹) at 0.35 eV, which is 0.03 eV above the band gap of 0.32 eV, and 10 per μm at 0.59 eV. At 589 nm (2.10 eV) it is 1.4 per μm.", "Some polarisation reaches 1 per μm at 0.35 eV, and at 0.60 eV all of them do, a spread of 0.25 eV. The first polarisation lies along b and the last at 15° from c, 90° apart.", "Up to 7 eV, the mean ε₂, smoothed by 0.1 eV, has peaks of 15 at 0.7 eV, 4.8 at 2.8 eV, 1.8 at 4.5 eV and 1.5 at 6.4 eV.", "With the ions held, the mean permittivity is 11.88 in the static limit, for a long-wave index of 3.45 and a birefringence of 2.395. At 589 nm the mean refractive index is 1.89 (1.39 at 43° from a, 2.09 along b and 2.12 at 34° from c), with a birefringence of 0.727. That photon's energy lies above the direct gap, so the index there is the real part of a complex one, and can change fast with the wavelength. The mean index rises by 0.9863 from 656 to 486 nm, for an Abbe number of 0.9, which doesn't count, since the crystal absorbs at or near those wavelengths.", "Sunlight (AM1.5G) offers 68.6 mA/cm² above the band gap of 0.32 eV, of which a film 500 nm thick on a mirror, with no reflection at its front, absorbs 66.3. With only the radiative loss of a perfect absorber with that gap, the film's efficiency would be 5.8%.", "The shift exceeds the gap that it corrects, so the strength of the absorption near the edge is uncertain. In a magnet one shift for all transitions is crude, and those within an ion's own shell, which colour many such crystals, are missing."]}, "run_times": {"this_property": ["HSE06 single point with band energies, 3 runs (22 atoms, 12 k-points, spin-polarised): from 52 s to 63 s (both of those: bands at 11 k-points) on 32 vCPUs (Intel Xeon), summing to 2.9 min.", "PBEsol+U single point, 2 runs (22 atoms, 4 k-points, spin-polarised): 9 to 11 s each on 4 vCPUs (Intel Xeon).", "PBEsol+U search for the lowest filling of the orbitals (22 atoms, 4 k-points, spin-polarised, light settings): 17 s on 4 vCPUs (Intel Xeon).", "r²SCAN+U+rVV10 single point with independent-particle optics (22 atoms, 144 k-points, 72-point k-mesh for the optics, 224 bands, k·p interpolation between the k-points, spin-polarised): 5.0 min on 16 vCPUs (Intel Xeon).", "r²SCAN+U+rVV10 single point with independent-particle optics (22 atoms, 144 k-points, 1 k-point for the optics, 49 empty bands, spin-polarised): 1.9 min on 16 vCPUs (Intel Xeon).", "Together these used 3.4 vCPU-hours."]}}